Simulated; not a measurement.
{"formula": "SrMoO3(HAsO4)·H2O", "space_group": "C2/c", "property": "band gap under pressure", "method": {"name": "r²SCAN, from cells of slightly less and more volume with the shape and atoms relaxed, at 0 K", "program": "dft", "known_error": "In our tests of r²SCAN on nine mostly stiff crystals without moments, the gap's dE/d ln V was on average 1.0 eV from the measured one and its dE/dP 7 meV per GPa, though a soft crystal's error per GPa can be many times that."}, "notes": ["The remaining notes are on the crystal's structure and ground state.", "In a wide-gap oxide of Ti, V, Nb, Ta, Mo or W, the gap in r²SCAN is typically 0 to 15% below the measured edge of absorption, by our tests."], "caution": "Some of these results are doubtful; see the notes after them.", "values": {"gap_slope_with_pressure_meV_per_GPa": -24.5, "gap_slope_with_log_volume_eV": 1.02, "least_direct_gap_slope_with_log_volume_eV": 0.87, "hydrostatic_bulk_modulus_GPa": 41.4}, "structure": {"cell": {"a": 15.667, "b": 9.981, "c": 9.781, "beta": 116.8}, "sites": [["Sr", "8f", 0.0947, 0.2163, 0.1214], ["Mo", "8f", 0.1473, 0.3956, 0.7683], ["H", "8f", 0.0672, 0.1386, 0.6683], ["H", "8f", 0.1187, 0.2668, 0.4558], ["H", "8f", 0.1306, 0.1139, 0.4606], ["As", "8f", 0.2049, 0.0671, 0.8529], ["O", "8f", 0.0594, 0.3093, 0.6111], ["O", "8f", 0.0859, 0.0468, 0.7088], ["O", "8f", 0.0936, 0.1871, 0.3939], ["O", "8f", 0.124, 0.3435, 0.9175], ["O", "8f", 0.113, 0.4376, 0.2421], ["O", "8f", 0.2006, 0.0551, 1.0213], ["O", "8f", 0.2357, 0.2113, 0.8006], ["O", "8f", 0.2562, 0.0721, 0.3267]], "relaxed_in": "r²SCAN", "starting_structure": "a calculated one from the Materials Project"}, "ground_state": {"method": "r²SCAN", "program": "dft", "energy_above_hull_meV_per_atom": 44, "band_gap_eV": 3.7, "magnetic_order": "none"}, "notes_on_the_results": {"notes": ["With 2% less and more volume (steps of 0.02 in ln V), and the shape and atoms relaxed, the pressure changes by +0.87 and −0.79 GPa, which is a bulk modulus of 41.4 GPa. Each 1% of volume changes a by 0.47%, b by 0.22% and c by 0.28%, and the angles too.", "The r²SCAN gap changes by −23 meV when squeezed and by +18 meV when stretched, so dE/d ln V is 1.02 eV and dE/dP is −24.5 meV per GPa.", "The least direct gap changes by −19 meV when squeezed and by +16 meV when stretched, so its dE/d ln V is 0.87 eV and its dE/dP is −21.0 meV per GPa.", "A slope of under 1 eV in the volume is within the method's error, so even its sign is unsure.", "The remaining notes are on the crystal's structure and ground state.", "The crystal's relaxation moved far from the starting structure."]}, "run_times": {"this_property": ["r²SCAN relaxation in a fixed cell, 9 runs (56 atoms, 60 k-points): from 88 s (5 steps) to 3.5 min (10 steps) on 16 vCPUs (Intel Xeon), summing to 22 min.", "r²SCAN single point with band energies, 3 runs (56 atoms): from 31 s to 48 s (both of those: 18 k-points, bands at 37 k-points) on 16 vCPUs (Intel Xeon), summing to 2.0 min.", "Together these used 6.3 vCPU-hours."]}}